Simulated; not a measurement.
{"series": "infrared bands: on several surfaces: Ru(EtCp)(dmpd) binds at X–H and loses dmpd as Hdmpd", "what_changes": "the surface", "about": "These values are gathered from the members' own records, and the series may have further members that aren't given here. A pair of members is compared in the methods that have both. The methods disagree on it if two put it in opposite orders, each by more than any stated margin, and it's otherwise too close to tell if one is within that margin. Signs are counted likewise. A percentage is null where the mean size is within the margin. Agreement between methods doesn't show that they're right.", "quantities": [{"quantity": "the harmonic wavenumber of the mean C–H stretch of CH on two C and M, after the step, in cm⁻¹", "methods_and_checks": [{"for": ["Si(100)-(2×1), with one H on each dimer atom"], "about": "Plane-wave PAW DFT on slabs in VASP 6.6.1, with each method's force constants at its own minimum, for the atoms around the named group alone. In the quantity's name, M stands for an added group's central atom, A for one of the face's own atoms other than C, N, O or a chalcogen, and Hal for a halogen. A mean is over r²SCAN+rVV10's modes of that motion, by our code's assignment, whatever their phase or intensity, so neither it nor a highest mode need be where a member's band peaks. The other methods' modes are matched to those. Anharmonicity, which these values lack, lowers a stretch of H by about 4%, or more if it's hydrogen-bonded. Against 31 measured bands of groups on semiconductors, r²SCAN+rVV10's wavenumbers (with anharmonicity for stretches of H, and otherwise harmonic) are a median 0.6% off, or 12 cm⁻¹, with 12 too high. 30 are within 6%, and the worst is 7% off. Of 23 differences of 20 cm⁻¹ or more between like bands, 23 have the right sign, and their median error is 30%. That passed our marks, which were a median of 2.5%, nine in ten within 6%, four signs in five, and differences to 50%."}, {"for": ["hydroxylated monoclinic HfO₂(-111), with 2.3 terminal OH and 2.3 bridging OH per nm²", "α-cristobalite SiO₂(101) with 4.9 single silanols per nm²", "β-Si₃N₄(0001) with 6.0 NH₂ and 6.0 NH per nm²"], "about": "Plane-wave PAW DFT on slabs in VASP 6.6.1, with each method's force constants at its own minimum, for the atoms around the named group alone. In the quantity's name, M stands for an added group's central atom, A for one of the face's own atoms other than C, N, O or a chalcogen, and Hal for a halogen. A mean is over r²SCAN+rVV10's modes of that motion, by our code's assignment, whatever their phase or intensity, so neither it nor a highest mode need be where a member's band peaks. The other methods' modes are matched to those. Anharmonicity, which these values lack, lowers a stretch of H by about 4%, or more if it's hydrogen-bonded. Against 27 measured bands of groups on oxides and nitrides, mostly as powders or films, r²SCAN+rVV10's wavenumbers (with anharmonicity for stretches of H, and otherwise harmonic) are a median 1.5% off, or 27 cm⁻¹, with 11 too high. 25 are within 6%, and the worst is 9% off. Of 24 differences of 20 cm⁻¹ or more between like bands, 19 have the right sign, and their median error is 60%. 2 more measured bands couldn't be matched with a calculated one. 1 hadn't finished, and couldn't turn the verdict. That missed our marks, which were a median of 2.5%, nine in ten within 6%, four signs in five, and differences to 50%."}], "members": [{"member": "Si(100)-(2×1), with one H on each dimer atom", "note": "Here it's the mean C–H stretch of CH on two C and Ru. Its own record lists a doubt.", "r²SCAN+rVV10": 3214.0, "rev-vdW-DF2": 3132.0, "PBEsol": 3139.0}, {"member": "hydroxylated monoclinic HfO₂(-111), with 2.3 terminal OH and 2.3 bridging OH per nm²", "note": "Here it's the mean C–H stretch of CH on two C and Ru. Its own record lists a doubt.", "r²SCAN+rVV10": 3196.0, "rev-vdW-DF2": 3114.0, "PBEsol": 3120.0}, {"member": "α-cristobalite SiO₂(101) with 4.9 single silanols per nm²", "note": "Here it's the mean C–H stretch of CH on two C and Ru.", "r²SCAN+rVV10": 3202.0, "rev-vdW-DF2": 3116.0, "PBEsol": 3123.0}, {"member": "β-Si₃N₄(0001) with 6.0 NH₂ and 6.0 NH per nm²", "note": "Here it's the mean C–H stretch of CH on two C and Ru.", "r²SCAN+rVV10": 3194.0, "rev-vdW-DF2": 3109.0, "PBEsol": 3120.0}], "agreement": {"margin": 10.0, "all methods": {"on_each_member's_sign": {"agree": 4, "disagree": 0}, "on_each_pair's_order": {"agree": 3, "disagree": 0, "too_close_to_tell": 3}}, "rev-vdW-DF2 against r²SCAN+rVV10": {"on_each_member's_sign": {"agree": 4, "disagree": 0}, "on_each_pair's_order": {"agree": 3, "disagree": 0, "too_close_to_tell": 3}, "mean_difference": -83.8, "mean_absolute_difference_as_percent_of_the_mean_size": 2.6, "mean_absolute_difference_in_changes_between_members_as_percent_of_their_mean_size": 22.7}, "PBEsol against r²SCAN+rVV10": {"on_each_member's_sign": {"agree": 4, "disagree": 0}, "on_each_pair's_order": {"agree": 3, "disagree": 0, "too_close_to_tell": 3}, "mean_difference": -76.0, "mean_absolute_difference_as_percent_of_the_mean_size": 2.4, "mean_absolute_difference_in_changes_between_members_as_percent_of_their_mean_size": 24.2}}}, {"quantity": "the harmonic wavenumber of the mean C–H stretch of CH₂ on two C, after the step, in cm⁻¹", "methods_and_checks": [{"for": ["Si(100)-(2×1), with one H on each dimer atom"], "about": "Plane-wave PAW DFT on slabs in VASP 6.6.1, with each method's force constants at its own minimum, for the atoms around the named group alone. In the quantity's name, M stands for an added group's central atom, A for one of the face's own atoms other than C, N, O or a chalcogen, and Hal for a halogen. A mean is over r²SCAN+rVV10's modes of that motion, by our code's assignment, whatever their phase or intensity, so neither it nor a highest mode need be where a member's band peaks. The other methods' modes are matched to those. Anharmonicity, which these values lack, lowers a stretch of H by about 4%, or more if it's hydrogen-bonded. Against 31 measured bands of groups on semiconductors, r²SCAN+rVV10's wavenumbers (with anharmonicity for stretches of H, and otherwise harmonic) are a median 0.6% off, or 12 cm⁻¹, with 12 too high. 30 are within 6%, and the worst is 7% off. Of 23 differences of 20 cm⁻¹ or more between like bands, 23 have the right sign, and their median error is 30%. That passed our marks, which were a median of 2.5%, nine in ten within 6%, four signs in five, and differences to 50%."}, {"for": ["hydroxylated monoclinic HfO₂(-111), with 2.3 terminal OH and 2.3 bridging OH per nm²", "α-cristobalite SiO₂(101) with 4.9 single silanols per nm²", "β-Si₃N₄(0001) with 6.0 NH₂ and 6.0 NH per nm²"], "about": "Plane-wave PAW DFT on slabs in VASP 6.6.1, with each method's force constants at its own minimum, for the atoms around the named group alone. In the quantity's name, M stands for an added group's central atom, A for one of the face's own atoms other than C, N, O or a chalcogen, and Hal for a halogen. A mean is over r²SCAN+rVV10's modes of that motion, by our code's assignment, whatever their phase or intensity, so neither it nor a highest mode need be where a member's band peaks. The other methods' modes are matched to those. Anharmonicity, which these values lack, lowers a stretch of H by about 4%, or more if it's hydrogen-bonded. Against 27 measured bands of groups on oxides and nitrides, mostly as powders or films, r²SCAN+rVV10's wavenumbers (with anharmonicity for stretches of H, and otherwise harmonic) are a median 1.5% off, or 27 cm⁻¹, with 11 too high. 25 are within 6%, and the worst is 9% off. Of 24 differences of 20 cm⁻¹ or more between like bands, 19 have the right sign, and their median error is 60%. 2 more measured bands couldn't be matched with a calculated one. 1 hadn't finished, and couldn't turn the verdict. That missed our marks, which were a median of 2.5%, nine in ten within 6%, four signs in five, and differences to 50%."}], "members": [{"member": "Si(100)-(2×1), with one H on each dimer atom", "note": "Its own record lists a doubt.", "r²SCAN+rVV10": 3001.0, "rev-vdW-DF2": 2917.0, "PBEsol": 2936.0}, {"member": "hydroxylated monoclinic HfO₂(-111), with 2.3 terminal OH and 2.3 bridging OH per nm²", "note": "Its own record lists a doubt.", "r²SCAN+rVV10": 3017.0, "rev-vdW-DF2": 2930.0, "PBEsol": 2951.0}, {"member": "α-cristobalite SiO₂(101) with 4.9 single silanols per nm²", "r²SCAN+rVV10": 3005.0, "rev-vdW-DF2": 2913.0, "PBEsol": 2941.0}, {"member": "β-Si₃N₄(0001) with 6.0 NH₂ and 6.0 NH per nm²", "r²SCAN+rVV10": 3001.0, "rev-vdW-DF2": 2917.0, "PBEsol": 2937.0}], "agreement": {"margin": 10.0, "all methods": {"on_each_member's_sign": {"agree": 4, "disagree": 0}, "on_each_pair's_order": {"agree": 2, "disagree": 0, "too_close_to_tell": 4}}, "rev-vdW-DF2 against r²SCAN+rVV10": {"on_each_member's_sign": {"agree": 4, "disagree": 0}, "on_each_pair's_order": {"agree": 3, "disagree": 0, "too_close_to_tell": 3}, "mean_difference": -86.8, "mean_absolute_difference_as_percent_of_the_mean_size": 2.9, "mean_absolute_difference_in_changes_between_members_as_percent_of_their_mean_size": null}, "PBEsol against r²SCAN+rVV10": {"on_each_member's_sign": {"agree": 4, "disagree": 0}, "on_each_pair's_order": {"agree": 2, "disagree": 0, "too_close_to_tell": 4}, "mean_difference": -64.8, "mean_absolute_difference_as_percent_of_the_mean_size": 2.2, "mean_absolute_difference_in_changes_between_members_as_percent_of_their_mean_size": null}}}, {"quantity": "the harmonic wavenumber of the mean C–H stretch of CH₃ on C, after the step, in cm⁻¹", "methods_and_checks": [{"for": ["Si(100)-(2×1), with one H on each dimer atom"], "about": "Plane-wave PAW DFT on slabs in VASP 6.6.1, with each method's force constants at its own minimum, for the atoms around the named group alone. In the quantity's name, M stands for an added group's central atom, A for one of the face's own atoms other than C, N, O or a chalcogen, and Hal for a halogen. A mean is over r²SCAN+rVV10's modes of that motion, by our code's assignment, whatever their phase or intensity, so neither it nor a highest mode need be where a member's band peaks. The other methods' modes are matched to those. Anharmonicity, which these values lack, lowers a stretch of H by about 4%, or more if it's hydrogen-bonded. Against 31 measured bands of groups on semiconductors, r²SCAN+rVV10's wavenumbers (with anharmonicity for stretches of H, and otherwise harmonic) are a median 0.6% off, or 12 cm⁻¹, with 12 too high. 30 are within 6%, and the worst is 7% off. Of 23 differences of 20 cm⁻¹ or more between like bands, 23 have the right sign, and their median error is 30%. That passed our marks, which were a median of 2.5%, nine in ten within 6%, four signs in five, and differences to 50%."}, {"for": ["hydroxylated monoclinic HfO₂(-111), with 2.3 terminal OH and 2.3 bridging OH per nm²", "α-cristobalite SiO₂(101) with 4.9 single silanols per nm²", "β-Si₃N₄(0001) with 6.0 NH₂ and 6.0 NH per nm²"], "about": "Plane-wave PAW DFT on slabs in VASP 6.6.1, with each method's force constants at its own minimum, for the atoms around the named group alone. In the quantity's name, M stands for an added group's central atom, A for one of the face's own atoms other than C, N, O or a chalcogen, and Hal for a halogen. A mean is over r²SCAN+rVV10's modes of that motion, by our code's assignment, whatever their phase or intensity, so neither it nor a highest mode need be where a member's band peaks. The other methods' modes are matched to those. Anharmonicity, which these values lack, lowers a stretch of H by about 4%, or more if it's hydrogen-bonded. Against 27 measured bands of groups on oxides and nitrides, mostly as powders or films, r²SCAN+rVV10's wavenumbers (with anharmonicity for stretches of H, and otherwise harmonic) are a median 1.5% off, or 27 cm⁻¹, with 11 too high. 25 are within 6%, and the worst is 9% off. Of 24 differences of 20 cm⁻¹ or more between like bands, 19 have the right sign, and their median error is 60%. 2 more measured bands couldn't be matched with a calculated one. 1 hadn't finished, and couldn't turn the verdict. That missed our marks, which were a median of 2.5%, nine in ten within 6%, four signs in five, and differences to 50%."}], "members": [{"member": "Si(100)-(2×1), with one H on each dimer atom", "note": "Its own record lists a doubt.", "r²SCAN+rVV10": 3066.0, "rev-vdW-DF2": 2983.0, "PBEsol": 2998.0}, {"member": "hydroxylated monoclinic HfO₂(-111), with 2.3 terminal OH and 2.3 bridging OH per nm²", "note": "Its own record lists a doubt.", "r²SCAN+rVV10": 3070.0, "rev-vdW-DF2": 2988.0, "PBEsol": 2998.0}, {"member": "α-cristobalite SiO₂(101) with 4.9 single silanols per nm²", "r²SCAN+rVV10": 3074.0, "rev-vdW-DF2": 2998.0, "PBEsol": 3008.0}, {"member": "β-Si₃N₄(0001) with 6.0 NH₂ and 6.0 NH per nm²", "r²SCAN+rVV10": 3065.0, "rev-vdW-DF2": 2984.0, "PBEsol": 3001.0}], "agreement": {"margin": 10.0, "all methods": {"on_each_member's_sign": {"agree": 4, "disagree": 0}, "on_each_pair's_order": {"agree": 0, "disagree": 0, "too_close_to_tell": 6}}, "rev-vdW-DF2 against r²SCAN+rVV10": {"on_each_member's_sign": {"agree": 4, "disagree": 0}, "on_each_pair's_order": {"agree": 0, "disagree": 0, "too_close_to_tell": 6}, "mean_difference": -80.5, "mean_absolute_difference_as_percent_of_the_mean_size": 2.6, "mean_absolute_difference_in_changes_between_members_as_percent_of_their_mean_size": null}, "PBEsol against r²SCAN+rVV10": {"on_each_member's_sign": {"agree": 4, "disagree": 0}, "on_each_pair's_order": {"agree": 0, "disagree": 0, "too_close_to_tell": 6}, "mean_difference": -67.5, "mean_absolute_difference_as_percent_of_the_mean_size": 2.2, "mean_absolute_difference_in_changes_between_members_as_percent_of_their_mean_size": null}}}, {"quantity": "the harmonic wavenumber of the mean scissor of CH₂ on two C, after the step, in cm⁻¹", "methods_and_checks": [{"for": ["Si(100)-(2×1), with one H on each dimer atom"], "about": "Plane-wave PAW DFT on slabs in VASP 6.6.1, with each method's force constants at its own minimum, for the atoms around the named group alone. In the quantity's name, M stands for an added group's central atom, A for one of the face's own atoms other than C, N, O or a chalcogen, and Hal for a halogen. A mean is over r²SCAN+rVV10's modes of that motion, by our code's assignment, whatever their phase or intensity, so neither it nor a highest mode need be where a member's band peaks. The other methods' modes are matched to those. Anharmonicity, which these values lack, lowers a stretch of H by about 4%, or more if it's hydrogen-bonded. Against 31 measured bands of groups on semiconductors, r²SCAN+rVV10's wavenumbers (with anharmonicity for stretches of H, and otherwise harmonic) are a median 0.6% off, or 12 cm⁻¹, with 12 too high. 30 are within 6%, and the worst is 7% off. Of 23 differences of 20 cm⁻¹ or more between like bands, 23 have the right sign, and their median error is 30%. That passed our marks, which were a median of 2.5%, nine in ten within 6%, four signs in five, and differences to 50%."}, {"for": ["hydroxylated monoclinic HfO₂(-111), with 2.3 terminal OH and 2.3 bridging OH per nm²", "α-cristobalite SiO₂(101) with 4.9 single silanols per nm²", "β-Si₃N₄(0001) with 6.0 NH₂ and 6.0 NH per nm²"], "about": "Plane-wave PAW DFT on slabs in VASP 6.6.1, with each method's force constants at its own minimum, for the atoms around the named group alone. In the quantity's name, M stands for an added group's central atom, A for one of the face's own atoms other than C, N, O or a chalcogen, and Hal for a halogen. A mean is over r²SCAN+rVV10's modes of that motion, by our code's assignment, whatever their phase or intensity, so neither it nor a highest mode need be where a member's band peaks. The other methods' modes are matched to those. Anharmonicity, which these values lack, lowers a stretch of H by about 4%, or more if it's hydrogen-bonded. Against 27 measured bands of groups on oxides and nitrides, mostly as powders or films, r²SCAN+rVV10's wavenumbers (with anharmonicity for stretches of H, and otherwise harmonic) are a median 1.5% off, or 27 cm⁻¹, with 11 too high. 25 are within 6%, and the worst is 9% off. Of 24 differences of 20 cm⁻¹ or more between like bands, 19 have the right sign, and their median error is 60%. 2 more measured bands couldn't be matched with a calculated one. 1 hadn't finished, and couldn't turn the verdict. That missed our marks, which were a median of 2.5%, nine in ten within 6%, four signs in five, and differences to 50%."}], "members": [{"member": "Si(100)-(2×1), with one H on each dimer atom", "note": "Its own record lists a doubt.", "r²SCAN+rVV10": 1454.0, "rev-vdW-DF2": 1411.0, "PBEsol": 1390.0}, {"member": "hydroxylated monoclinic HfO₂(-111), with 2.3 terminal OH and 2.3 bridging OH per nm²", "note": "Its own record lists a doubt.", "r²SCAN+rVV10": 1454.0, "rev-vdW-DF2": 1410.0, "PBEsol": 1392.0}, {"member": "α-cristobalite SiO₂(101) with 4.9 single silanols per nm²", "r²SCAN+rVV10": 1458.0, "rev-vdW-DF2": 1415.0, "PBEsol": 1394.0}, {"member": "β-Si₃N₄(0001) with 6.0 NH₂ and 6.0 NH per nm²", "r²SCAN+rVV10": 1456.0, "rev-vdW-DF2": 1413.0, "PBEsol": 1392.0}], "agreement": {"margin": 10.0, "all methods": {"on_each_member's_sign": {"agree": 4, "disagree": 0}, "on_each_pair's_order": {"agree": 0, "disagree": 0, "too_close_to_tell": 6}}, "rev-vdW-DF2 against r²SCAN+rVV10": {"on_each_member's_sign": {"agree": 4, "disagree": 0}, "on_each_pair's_order": {"agree": 0, "disagree": 0, "too_close_to_tell": 6}, "mean_difference": -43.2, "mean_absolute_difference_as_percent_of_the_mean_size": 3.0, "mean_absolute_difference_in_changes_between_members_as_percent_of_their_mean_size": null}, "PBEsol against r²SCAN+rVV10": {"on_each_member's_sign": {"agree": 4, "disagree": 0}, "on_each_pair's_order": {"agree": 0, "disagree": 0, "too_close_to_tell": 6}, "mean_difference": -63.5, "mean_absolute_difference_as_percent_of_the_mean_size": 4.4, "mean_absolute_difference_in_changes_between_members_as_percent_of_their_mean_size": null}}}, {"quantity": "the harmonic wavenumber of the mean umbrella of CH₃ on C, after the step, in cm⁻¹", "methods_and_checks": [{"for": ["Si(100)-(2×1), with one H on each dimer atom"], "about": "Plane-wave PAW DFT on slabs in VASP 6.6.1, with each method's force constants at its own minimum, for the atoms around the named group alone. In the quantity's name, M stands for an added group's central atom, A for one of the face's own atoms other than C, N, O or a chalcogen, and Hal for a halogen. A mean is over r²SCAN+rVV10's modes of that motion, by our code's assignment, whatever their phase or intensity, so neither it nor a highest mode need be where a member's band peaks. The other methods' modes are matched to those. Anharmonicity, which these values lack, lowers a stretch of H by about 4%, or more if it's hydrogen-bonded. Against 31 measured bands of groups on semiconductors, r²SCAN+rVV10's wavenumbers (with anharmonicity for stretches of H, and otherwise harmonic) are a median 0.6% off, or 12 cm⁻¹, with 12 too high. 30 are within 6%, and the worst is 7% off. Of 23 differences of 20 cm⁻¹ or more between like bands, 23 have the right sign, and their median error is 30%. That passed our marks, which were a median of 2.5%, nine in ten within 6%, four signs in five, and differences to 50%."}, {"for": ["β-Si₃N₄(0001) with 6.0 NH₂ and 6.0 NH per nm²"], "about": "Plane-wave PAW DFT on slabs in VASP 6.6.1, with each method's force constants at its own minimum, for the atoms around the named group alone. In the quantity's name, M stands for an added group's central atom, A for one of the face's own atoms other than C, N, O or a chalcogen, and Hal for a halogen. A mean is over r²SCAN+rVV10's modes of that motion, by our code's assignment, whatever their phase or intensity, so neither it nor a highest mode need be where a member's band peaks. The other methods' modes are matched to those. Anharmonicity, which these values lack, lowers a stretch of H by about 4%, or more if it's hydrogen-bonded. Against 27 measured bands of groups on oxides and nitrides, mostly as powders or films, r²SCAN+rVV10's wavenumbers (with anharmonicity for stretches of H, and otherwise harmonic) are a median 1.5% off, or 27 cm⁻¹, with 11 too high. 25 are within 6%, and the worst is 9% off. Of 24 differences of 20 cm⁻¹ or more between like bands, 19 have the right sign, and their median error is 60%. 2 more measured bands couldn't be matched with a calculated one. 1 hadn't finished, and couldn't turn the verdict. That missed our marks, which were a median of 2.5%, nine in ten within 6%, four signs in five, and differences to 50%."}], "members": [{"member": "Si(100)-(2×1), with one H on each dimer atom", "note": "Its own record lists a doubt.", "r²SCAN+rVV10": 1392.0, "rev-vdW-DF2": 1356.0}, {"member": "β-Si₃N₄(0001) with 6.0 NH₂ and 6.0 NH per nm²", "r²SCAN+rVV10": 1387.0, "rev-vdW-DF2": 1352.0, "PBEsol": 1330.0}], "agreement": {"margin": 10.0, "all methods": {"on_each_member's_sign": {"agree": 2, "disagree": 0}, "on_each_pair's_order": {"agree": 0, "disagree": 0, "too_close_to_tell": 1}}, "rev-vdW-DF2 against r²SCAN+rVV10": {"on_each_member's_sign": {"agree": 2, "disagree": 0}, "on_each_pair's_order": {"agree": 0, "disagree": 0, "too_close_to_tell": 1}, "mean_difference": -35.5, "mean_absolute_difference_as_percent_of_the_mean_size": 2.6, "mean_absolute_difference_in_changes_between_members_as_percent_of_their_mean_size": null}}}, {"quantity": "the harmonic wavenumber of the mean O–H stretch of OH on A and M, after the step, in cm⁻¹", "methods_and_checks": ["Plane-wave PAW DFT on slabs in VASP 6.6.1, with each method's force constants at its own minimum, for the atoms around the named group alone. In the quantity's name, M stands for an added group's central atom, A for one of the face's own atoms other than C, N, O or a chalcogen, and Hal for a halogen. A mean is over r²SCAN+rVV10's modes of that motion, by our code's assignment, whatever their phase or intensity, so neither it nor a highest mode need be where a member's band peaks. The other methods' modes are matched to those. Anharmonicity, which these values lack, lowers a stretch of H by about 4%, or more if it's hydrogen-bonded. Against 27 measured bands of groups on oxides and nitrides, mostly as powders or films, r²SCAN+rVV10's wavenumbers (with anharmonicity for stretches of H, and otherwise harmonic) are a median 1.5% off, or 27 cm⁻¹, with 11 too high. 25 are within 6%, and the worst is 9% off. Of 24 differences of 20 cm⁻¹ or more between like bands, 19 have the right sign, and their median error is 60%. 2 more measured bands couldn't be matched with a calculated one. 1 hadn't finished, and couldn't turn the verdict. That missed our marks, which were a median of 2.5%, nine in ten within 6%, four signs in five, and differences to 50%."], "members": [{"member": "hydroxylated monoclinic HfO₂(-111), with 2.3 terminal OH and 2.3 bridging OH per nm²", "note": "Here it's the mean O–H stretch of OH on Hf and Ru. Its own record lists a doubt.", "r²SCAN+rVV10": 3830.0, "rev-vdW-DF2": 3695.0, "PBEsol": 3718.0}, {"member": "α-cristobalite SiO₂(101) with 4.9 single silanols per nm²", "note": "Here it's the mean O–H stretch of OH on Ru and Si.", "r²SCAN+rVV10": 3793.0, "rev-vdW-DF2": 3670.0, "PBEsol": 3694.0}], "agreement": {"margin": 10.0, "all methods": {"on_each_member's_sign": {"agree": 2, "disagree": 0}, "on_each_pair's_order": {"agree": 1, "disagree": 0}}, "rev-vdW-DF2 against r²SCAN+rVV10": {"on_each_member's_sign": {"agree": 2, "disagree": 0}, "on_each_pair's_order": {"agree": 1, "disagree": 0}, "mean_difference": -129.0, "mean_absolute_difference_as_percent_of_the_mean_size": 3.4, "mean_absolute_difference_in_changes_between_members_as_percent_of_their_mean_size": 32.4}, "PBEsol against r²SCAN+rVV10": {"on_each_member's_sign": {"agree": 2, "disagree": 0}, "on_each_pair's_order": {"agree": 1, "disagree": 0}, "mean_difference": -106.0, "mean_absolute_difference_as_percent_of_the_mean_size": 2.8, "mean_absolute_difference_in_changes_between_members_as_percent_of_their_mean_size": 35.1}}}, {"quantity": "the harmonic wavenumber of the highest heavy-atom stretch of OH on A and M, after the step, in cm⁻¹", "methods_and_checks": ["Plane-wave PAW DFT on slabs in VASP 6.6.1, with each method's force constants at its own minimum, for the atoms around the named group alone. In the quantity's name, M stands for an added group's central atom, A for one of the face's own atoms other than C, N, O or a chalcogen, and Hal for a halogen. A mean is over r²SCAN+rVV10's modes of that motion, by our code's assignment, whatever their phase or intensity, so neither it nor a highest mode need be where a member's band peaks. The other methods' modes are matched to those. Anharmonicity, which these values lack, lowers a stretch of H by about 4%, or more if it's hydrogen-bonded. Against 27 measured bands of groups on oxides and nitrides, mostly as powders or films, r²SCAN+rVV10's wavenumbers (with anharmonicity for stretches of H, and otherwise harmonic) are a median 1.5% off, or 27 cm⁻¹, with 11 too high. 25 are within 6%, and the worst is 9% off. Of 24 differences of 20 cm⁻¹ or more between like bands, 19 have the right sign, and their median error is 60%. 2 more measured bands couldn't be matched with a calculated one. 1 hadn't finished, and couldn't turn the verdict. That missed our marks, which were a median of 2.5%, nine in ten within 6%, four signs in five, and differences to 50%."], "members": [{"member": "hydroxylated monoclinic HfO₂(-111), with 2.3 terminal OH and 2.3 bridging OH per nm²", "note": "Here it's the highest heavy-atom stretch of OH on Hf and Ru. Its own record lists a doubt.", "r²SCAN+rVV10": 516.0, "rev-vdW-DF2": 506.0, "PBEsol": 510.0}, {"member": "α-cristobalite SiO₂(101) with 4.9 single silanols per nm²", "note": "Here it's the highest heavy-atom stretch of OH on Ru and Si.", "r²SCAN+rVV10": 855.0, "rev-vdW-DF2": 821.0, "PBEsol": 834.0}], "agreement": {"margin": 10.0, "all methods": {"on_each_member's_sign": {"agree": 2, "disagree": 0}, "on_each_pair's_order": {"agree": 1, "disagree": 0}}, "rev-vdW-DF2 against r²SCAN+rVV10": {"on_each_member's_sign": {"agree": 2, "disagree": 0}, "on_each_pair's_order": {"agree": 1, "disagree": 0}, "mean_difference": -22.0, "mean_absolute_difference_as_percent_of_the_mean_size": 3.2, "mean_absolute_difference_in_changes_between_members_as_percent_of_their_mean_size": 7.1}, "PBEsol against r²SCAN+rVV10": {"on_each_member's_sign": {"agree": 2, "disagree": 0}, "on_each_pair's_order": {"agree": 1, "disagree": 0}, "mean_difference": -13.5, "mean_absolute_difference_as_percent_of_the_mean_size": 2.0, "mean_absolute_difference_in_changes_between_members_as_percent_of_their_mean_size": 4.4}}}]}